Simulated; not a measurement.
{"material": "amorphous SiO₂/largely crystalline HfO₂ with an oxide layer of 75% B and 25% La", "family": "dipole layers between amorphous silica and largely crystalline hafnia", "design": {"dopant": "B", "codopant": "La", "share": 25}, "added_cations_1e14_per_cm2": {"B": 5.44, "La": 1.81}, "method": "Learned potentials made this structure. NEP89 quenched the two films, and PET-MAD relaxed them, and then, with every mass set to 25 u, melted the middle of the stack at 5000 K, held it at 3200 K for 4.5 ps, cooled it to 1400 K in 9 ps and then to 100 K, and relaxed it. r²SCAN at 500 eV (PAW, Γ point, dipole correction) then relaxed it for up to 12 steps, towards 0.12 eV/Å. Atoms tagged 0 stayed where the potentials put them, and those tagged 2 moved as one body. The undoped stacks' and crystalline oxides' values were calculated beforehand in the DFT code, with the same PAW files. A threshold shift is the vacuum step of a blank, which is the same stack with a layer of HfO₂, less this stack's.", "check_against_measurements": "This method missed its check: for six elements, differences between mean shifts were 0.32 V off, where 0.25 was allowed and predicting no change gives 0.44. That supports a large change's direction, and not its size. The other quantities are unchecked.", "limits": "There is no silicon channel, gate metal or fixed charge, and the layer was put at the interface by hand. The potentials have no explicit long-range electrostatics. PET-MAD's energies favour large dipoles more than r²SCAN's do, so it probably exaggerates differences between layers. The slab's free faces can set its gap. The melt's height is fixed by an assumed volume for each oxide, which the added thickness mostly repeats.", "note": "This is one small glass. Its step scatters from glass to glass by 0.6 to 1.2 V, depending on the layer, so only the mean of many is a prediction. A state's shares are as the DFT code divides it among the atoms, and another division would give other shares.", "zero_of_the_shifts": "The blank only adds HfO₂ to HfO₂, which should shift nothing, yet its vacuum step lies 0.26 ± 0.05 V from that of the stack with no layer, for an unknown cause. So the zero of these shifts is unsure by about that much, and those from the blank were mostly more negative than the measured ones.", "threshold_shift_of_all_cells_V": {"mean": -0.348, "standard_error": 0.078, "cells": 126, "mean_from_the_stack_with_no_layer": -0.085}, "r2SCAN": {"vacuum_step_hafnia_less_silica_eV": -2.109, "slab_gap_eV": 3.787, "highest_filled_state_shares": {"O": 0.95, "Si": 0.04, "Hf": 0.0, "B": 0.0, "La": 0.01}, "lowest_empty_state_shares": {"O": 0.4, "Si": 0.0, "Hf": 0.59, "B": 0.0, "La": 0.0}, "threshold_shift_V": 0.251, "largest_force_left_eV_per_angstrom": 0.058, "dopants": {"B": {"effective_coordination_number": 2.97, "oxygen_bond_angstrom": 1.373, "share_of_its_oxygens_on_Si": 0.5, "share_of_its_oxygens_on_Hf": 0.38}, "La": {"effective_coordination_number": 4.37, "oxygen_bond_angstrom": 2.346, "share_of_its_oxygens_on_Si": 0.55, "share_of_its_oxygens_on_Hf": 0.45}}, "Si_O_Si_bridges": 39, "oxygens_on_one_Si": 18, "O_O_bonds": 0}, "structure_from_the_learned_potentials": {"cell_angstrom": [10.5, 10.5, 29.0], "elements": "O O Si O Si O O O O O Si Si O O O O O O O Si O O Si O O O O O Si O O O O Si O Si O Si O O Si O O O Si O O O Si O Si Si Si Si Si O O O O O O O O O Si Si Si Si O Si O Si Hf O O O Hf Hf O O O O O O Hf Hf O O O O O O O O O O O O O O O Hf Hf O O Hf Hf O O Hf Hf O O O Hf O O Hf Hf Hf O Hf O O O O O Hf O O Hf Hf O Hf O O O O Hf Hf O O Hf Hf O B O O O B B O O O O O B B O B O O La La", "tags": "00010011011110000011101100110101000001010110010010111111110011111000000011221221212122212111122122222211211112222122112211212112221121111212111211111111111111111111", "positions_angstrom": [[3.497, 2.172, 6.338], [4.709, 10.22, 8.665], [0.591, 2.062, 8.7], [7.356, 2.46, 9.49], [2.102, 1.363, 6.348], [1.678, 7.81, 5.24], [0.722, 2.267, 10.292], [5.052, 3.912, 11.831], [9.574, 1.588, 8.356], [8.585, 0.673, 10.729], [7.85, 5.8, 9.245], [10.408, 5.764, 12.305], [4.322, 1.54, 13.258], [1.025, 2.388, 5.683], [9.637, 4.157, 6.431], [4.038, 8.484, 5.892], [7.383, 0.137, 8.307], [5.687, 0.768, 6.498], [4.954, 8.467, 10.584], [3.856, 4.914, 11.581], [7.99, 6.55, 16.582], [10.448, 8.305, 8.973], [4.622, 1.016, 9.669], [8.166, 4.872, 10.491], [1.365, 6.654, 7.621], [8.922, 6.267, 8.052], [9.578, 8.94, 11.47], [2.397, 7.869, 9.899], [2.509, 8.99, 5.998], [7.117, 9.291, 12.054], [2.26, 10.498, 5.473], [3.346, 1.273, 10.661], [4.19, 7.248, 8.269], [8.236, 1.189, 9.175], [9.948, 6.637, 5.705], [6.011, 10.142, 7.639], [7.526, 5.428, 6.011], [3.969, 7.425, 9.837], [5.747, 3.474, 6.413], [8.0, 7.358, 9.93], [4.978, 2.168, 6.952], [3.956, 3.558, 16.005], [10.363, 6.546, 10.903], [4.911, 2.234, 8.596], [9.001, 5.64, 6.56], [3.258, 0.369, 17.889], [5.216, 6.1, 6.373], [1.629, 1.094, 7.897], [1.306, 3.247, 11.441], [0.963, 3.523, 8.06], [2.568, 4.061, 16.633], [9.55, 7.808, 10.272], [5.615, 9.524, 11.594], [3.064, 1.198, 12.293], [6.765, 6.796, 15.547], [4.285, 6.005, 10.476], [1.212, 4.308, 15.824], [1.872, 2.242, 12.597], [6.573, 4.87, 8.466], [2.074, 9.091, 7.551], [8.277, 1.348, 15.578], [5.662, 0.522, 10.881], [0.126, 4.156, 12.084], [4.691, 9.342, 12.951], [8.527, 10.076, 11.926], [6.244, 4.941, 6.859], [4.938, 7.596, 6.901], [1.471, 7.997, 8.546], [6.199, 8.6, 7.173], [1.042, 6.544, 6.022], [1.518, 5.007, 5.738], [0.704, 3.779, 6.458], [10.016, 9.411, 19.524], [8.005, 5.049, 20.126], [6.341, 6.493, 21.945], [9.841, 3.97, 21.755], [6.26, 3.643, 19.584], [8.091, 5.378, 22.237], [8.086, 9.257, 23.69], [4.432, 5.186, 20.058], [6.341, 3.969, 21.753], [9.975, 5.773, 18.729], [2.84, 6.492, 21.946], [2.879, 5.15, 17.852], [4.59, 5.379, 22.237], [1.089, 0.13, 22.222], [8.094, 6.818, 23.757], [6.633, 8.353, 15.143], [9.84, 1.25, 21.937], [1.135, 9.525, 18.016], [8.006, 2.537, 19.543], [6.27, 2.52, 17.705], [2.426, 2.772, 17.695], [4.588, 9.258, 23.694], [4.59, 6.817, 23.76], [0.893, 2.723, 19.545], [6.338, 9.221, 21.741], [4.589, 4.004, 23.706], [9.841, 6.495, 21.935], [4.588, 1.562, 23.751], [9.841, 9.224, 21.739], [6.341, 7.968, 23.327], [4.648, 6.261, 18.25], [3.688, 8.035, 18.2], [2.84, 9.219, 21.74], [10.08, 3.123, 15.701], [9.65, 3.728, 19.556], [1.205, 0.053, 20.163], [2.518, 10.191, 12.644], [1.089, 5.378, 22.236], [9.841, 7.966, 23.322], [1.091, 4.004, 23.708], [1.09, 1.562, 23.753], [8.767, 3.993, 14.41], [2.84, 7.967, 23.328], [2.839, 1.245, 21.935], [8.113, 10.409, 20.172], [4.402, 1.991, 17.273], [9.84, 2.711, 23.335], [6.34, 2.711, 23.333], [7.053, 5.697, 14.373], [1.124, 1.043, 17.912], [8.089, 4.004, 23.709], [4.641, 10.099, 20.055], [2.838, 3.968, 21.752], [6.318, 5.048, 18.206], [6.136, 7.452, 19.048], [4.588, 0.129, 22.221], [1.085, 6.817, 23.757], [6.34, 1.245, 21.939], [7.914, 1.354, 17.675], [2.709, 3.829, 19.621], [8.09, 1.562, 23.755], [2.796, 9.384, 19.386], [9.661, 0.558, 18.277], [2.81, 8.014, 13.572], [0.772, 7.654, 19.67], [1.089, 9.257, 23.693], [7.929, 6.412, 18.518], [8.09, 0.132, 22.222], [6.542, 10.308, 17.785], [8.496, 8.224, 19.032], [6.516, 9.347, 19.603], [2.84, 2.711, 23.331], [4.919, 0.944, 15.504], [8.306, 5.225, 14.024], [1.124, 6.412, 13.167], [0.65, 1.527, 16.063], [1.237, 5.328, 20.108], [3.313, 9.151, 13.013], [0.509, 6.355, 19.462], [9.314, 3.233, 17.49], [2.508, 4.204, 10.972], [5.279, 6.637, 16.323], [3.411, 5.81, 12.893], [9.047, 5.986, 13.156], [2.443, 6.719, 13.181], [5.261, 1.284, 14.214], [6.598, 1.302, 13.81], [7.873, 0.962, 14.316], [4.393, 2.704, 19.351], [8.723, 0.382, 13.371], [7.171, 3.197, 11.533], [4.883, 9.103, 16.217]]}, "structure_after_r2SCAN": {"cell_angstrom": [10.5, 10.5, 29.0], "elements": "O O Si O Si O O O O O Si Si O O O O O O O Si O O Si O O O O O Si O O O O Si O Si O Si O O Si O O O Si O O O Si O Si Si Si Si Si O O O O O O O O O Si Si Si Si O Si O Si Hf O O O Hf Hf O O O O O O Hf Hf O O O O O O O O O O O O O O O Hf Hf O O Hf Hf O O Hf Hf O O O Hf O O Hf Hf Hf O Hf O O O O O Hf O O Hf Hf O Hf O O O O Hf Hf O O Hf Hf O B O O O B B O O O O O B B O B O O La La", "tags": "00010011011110000011101100110101000001010110010010111111110011111000000011221221212122212111122122222211211112222122112211212112221121111212111211111111111111111111", "positions_angstrom": [[3.497, 2.172, 6.338], [4.709, 10.22, 8.665], [0.591, 2.062, 8.7], [7.346, 2.436, 9.52], [2.102, 1.363, 6.348], [1.678, 7.81, 5.24], [0.733, 2.227, 10.289], [5.06, 3.843, 11.793], [9.574, 1.588, 8.356], [8.647, 0.6, 10.662], [7.86, 5.757, 9.252], [10.514, 5.732, 12.295], [4.352, 1.448, 13.118], [1.025, 2.388, 5.683], [9.637, 4.157, 6.431], [4.038, 8.484, 5.892], [7.383, 0.137, 8.307], [5.687, 0.768, 6.498], [4.976, 8.434, 10.529], [3.886, 4.855, 11.55], [7.961, 6.079, 16.053], [10.448, 8.305, 8.973], [4.636, 1.013, 9.647], [8.19, 4.824, 10.492], [1.365, 6.654, 7.621], [8.922, 6.267, 8.052], [9.647, 8.85, 11.449], [2.394, 7.858, 9.901], [2.509, 8.99, 5.998], [7.166, 9.228, 11.938], [2.26, 10.498, 5.473], [3.331, 1.204, 10.601], [4.19, 7.248, 8.269], [8.236, 1.189, 9.175], [9.948, 6.637, 5.705], [6.011, 10.142, 7.639], [7.526, 5.428, 6.011], [3.959, 7.402, 9.824], [5.747, 3.474, 6.413], [8.013, 7.308, 9.95], [4.978, 2.168, 6.952], [4.075, 2.964, 15.624], [10.38, 6.471, 10.876], [4.911, 2.234, 8.596], [9.001, 5.64, 6.56], [3.273, -0.234, 17.432], [5.216, 6.1, 6.373], [1.629, 1.094, 7.897], [1.371, 3.189, 11.412], [0.963, 3.523, 8.06], [2.637, 3.45, 16.153], [9.572, 7.736, 10.246], [5.672, 9.492, 11.495], [3.06, 1.107, 12.217], [6.723, 6.243, 15.015], [4.27, 5.996, 10.488], [1.286, 3.677, 15.341], [1.881, 2.146, 12.566], [6.573, 4.87, 8.466], [2.074, 9.091, 7.551], [8.284, 1.004, 15.428], [5.687, 0.506, 10.842], [0.268, 4.147, 12.07], [4.752, 9.315, 12.861], [8.586, 9.986, 11.818], [6.244, 4.941, 6.859], [4.938, 7.596, 6.901], [1.471, 7.997, 8.546], [6.199, 8.6, 7.173], [1.042, 6.544, 6.022], [1.518, 5.007, 5.738], [0.704, 3.779, 6.458], [10.077, 8.81, 18.987], [8.044, 4.53, 19.605], [6.366, 5.931, 21.423], [9.866, 3.408, 21.233], [6.321, 3.126, 19.098], [8.116, 4.815, 21.715], [8.112, 8.694, 23.169], [4.488, 4.634, 19.543], [6.366, 3.406, 21.232], [10.01, 5.291, 18.18], [2.866, 5.93, 21.425], [2.894, 4.555, 17.371], [4.615, 4.816, 21.715], [1.114, -0.432, 21.701], [8.119, 6.256, 23.235], [6.549, 7.774, 14.57], [9.865, 0.687, 21.415], [1.169, 8.909, 17.513], [8.108, 2.044, 19.144], [6.322, 1.926, 17.361], [2.476, 2.172, 17.226], [4.613, 8.695, 23.173], [4.616, 6.255, 23.238], [0.962, 2.141, 19.102], [6.363, 8.658, 21.22], [4.614, 3.442, 23.184], [9.866, 5.933, 21.413], [4.613, 1.0, 23.23], [9.866, 8.661, 21.218], [6.366, 7.405, 22.806], [4.672, 5.663, 17.707], [3.706, 7.431, 17.684], [2.866, 8.656, 21.219], [10.124, 2.503, 15.268], [9.772, 3.242, 19.052], [1.233, -0.541, 19.654], [2.54, 10.08, 12.568], [1.114, 4.816, 21.714], [9.866, 7.403, 22.8], [1.116, 3.442, 23.186], [1.115, 0.999, 23.232], [8.861, 3.519, 13.974], [2.866, 7.404, 22.806], [2.865, 0.682, 21.414], [8.074, 9.936, 19.566], [4.461, 1.386, 16.919], [9.866, 2.149, 22.813], [6.365, 2.148, 22.812], [7.084, 5.096, 13.896], [1.181, 0.45, 17.415], [8.114, 3.441, 23.188], [4.654, 9.498, 19.559], [2.864, 3.406, 21.23], [6.371, 4.477, 17.666], [6.153, 6.854, 18.499], [4.614, -0.434, 21.7], [1.111, 6.254, 23.236], [6.365, 0.683, 21.417], [7.922, 0.704, 17.517], [2.743, 3.245, 19.127], [8.115, 0.999, 23.234], [2.817, 8.765, 18.882], [9.752, -0.049, 17.769], [3.011, 7.945, 13.597], [0.856, 7.085, 19.193], [1.114, 8.694, 23.172], [7.953, 5.864, 17.985], [8.115, -0.431, 21.7], [6.504, 9.724, 17.336], [8.494, 7.65, 18.63], [6.507, 8.728, 19.096], [2.865, 2.148, 22.81], [4.944, 0.393, 15.17], [8.443, 4.808, 13.779], [1.213, 6.499, 13.086], [0.717, 0.92, 15.573], [1.209, 4.733, 19.58], [3.385, 9.098, 12.935], [0.545, 5.808, 18.936], [9.515, 2.733, 17.09], [2.579, 4.114, 10.917], [5.259, 6.029, 15.784], [3.448, 5.706, 12.903], [9.243, 5.803, 13.29], [2.538, 6.672, 13.16], [5.288, 0.998, 13.992], [6.627, 1.129, 13.643], [7.875, 0.75, 14.161], [4.426, 2.144, 18.942], [8.797, 0.275, 13.246], [7.163, 3.156, 11.58], [4.787, 8.508, 15.64]]}, "run_times": ["melt and quench of 2 cells with the learned potential PET-MAD, 64 runs (164 atoms): 2,804 to 8,060 s each on 4 vCPUs (AMD EPYC, Intel Xeon).", "r²SCAN relaxation, 128 runs (164 atoms): 140 to 1,223 s each on 16 vCPUs (AMD EPYC, Intel Xeon).", "HSE06 single point, 4 runs (164 atoms): 433 to 554 s each on 16 vCPUs (AMD EPYC)."]}